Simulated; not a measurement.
{"formula": "CrMnRuSi", "space_group": "F-43m", "property": "magnetic ground state among collinear orders", "method": {"name": "r²SCAN", "program": "dft", "known_error": "On metals of V to Ni other than oxides and halides in our tests, it told rightly whether a magnet has a net moment or is an antiferromagnet in 82 of 96, made strong magnets' net moments 14% too large on average, and gave moments to 13 of 22 that have no magnetic order. Its competing phases and elements may have used any of our builds. Put on one zero, their energies agreed within 0.13 meV per atom in nine of ten, but about one magnetic run in fifty ended in another state."}, "notes": ["The moments are spins alone, and a site's is that within a sphere whose radius is about 0.4 of its atom's shortest bond.", "The polarisation is averaged over about 0.1 eV.", "Moments that are too large can reverse the polarisation's sign, as they do in iron.", "In our tests r²SCAN made most magnetic metals' net moments too large, a few by over half. A weak moment can be several times too large, and even a large one may not be real."], "caution": "Some of these results are doubtful; see the notes after them.", "structure": {"cell": {"a": 5.893}, "sites": [["Cr", "4a", 0, 0, 0], ["Mn", "4c", 0.25, 0.25, 0.25], ["Ru", "4b", 0.5, 0.5, 0.5], ["Si", "4d", 0.75, 0.75, 0.75]], "relaxed_in": "r²SCAN", "starting_structure": "a calculated one from the Open Quantum Materials Database"}, "values": {"magnetic_order": "ferrimagnetic", "kind_of_order_is_decided_in_this_method": true, "net_moment_μB_per_formula_unit": 1.01, "magnetisation_T": 0.23, "site_moments_μB": {"Cr": -2.48, "Mn": 3.44, "Ru": 0.12, "Si": 0.05}, "spin_polarisation_at_fermi_level_percent": 95, "list_of_orders": [{"order": "the ground state's order (spins opposed in all of the Cr–Mn pairs at 2.59 Å, none of the Cr–Cr pairs at 4.22 Å and none of the Mn–Mn pairs at 4.22 Å)", "energy_meV_per_magnetic_atom": -396}, {"order": "spins opposed in 3/4 of the Cr–Mn pairs at 2.59 Å, half of the Cr–Cr pairs at 4.22 Å and half of the Mn–Mn pairs at 4.22 Å", "energy_meV_per_magnetic_atom": -258}, {"order": "spins opposed in half of the Cr–Mn pairs at 2.59 Å, none of the Cr–Cr pairs at 4.22 Å and 2/3 of the Mn–Mn pairs at 4.22 Å", "energy_meV_per_magnetic_atom": -190}, {"order": "parallel spins (3.1 μB on Cr)", "energy_meV_per_magnetic_atom": 0}]}, "ground_state": {"method": "r²SCAN", "program": "dft", "energy_above_hull_meV_per_atom": 0}, "notes_on_the_results": {"notes": ["By their coarse meshes of k-points, the list's energies can be several meV off.", "Spins are opposed in all of the Cr–Mn pairs at 2.55 Å.", "This is the lowest state found from seven collinear starts. The list's distances and energies, per Cr or Mn atom, are from rougher runs with fewer k-points, on the structure relaxed from parallel spins. With the two compared states relaxed and with the full k-points, this state lies 420 meV per Cr or Mn atom below parallel spins. The list leaves out further states, from −164 up.", "It isn't a half-metal: the minority spin has a gap of 0.69 eV, but the Fermi level lies 0.18 eV below it."]}}